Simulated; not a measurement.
{"formula": "TaNb5Sn2", "space_group": "P-4m2", "property": "Bader charges", "method": {"name": "r²SCAN, with Bader's analysis of the density", "program": "our DFT code", "known_error": "In our tests on over 100 crystals, our DFT code's and VASP's mean charges of an element differed by 0.01 e in the median, and by about 0.3 e at most, in perchlorates, where our DFT code's match a calculation with all the electrons."}, "notes": ["A Bader charge is not an oxidation state: in a salt it's usually smaller, and in an alloy it also counts how the atoms share the space.", "Our own script averages the atoms' charges, and gives any maximum of the density on a bond between two like atoms of a non-metal or metalloid to those atoms.", "Electrons between the atoms, as in an electride, count as an atom's unless the density has a maximum there.", "The values leave out spin–orbit coupling."], "structure": {"cell": {"a": 5.267, "c": 5.373}, "sites": [["Ta", "1a", 0, 0, 0], ["Nb", "1d", 0, 0, 0.5], ["Nb", "4k", 0.2426, 0.5, 0.2484], ["Sn", "2g", 0, 0.5, 0.7487]], "relaxed_in": "r²SCAN", "starting_structure": "a calculated one from the Open Quantum Materials Database"}, "values": {"mean_charges_e": {"Ta": 0.22, "Nb": 0.34, "Sn": -0.96}, "mean_basin_volumes_Å3": {"Ta": 18.3, "Nb": 17.3, "Sn": 22.1}}, "ground_state": {"method": "r²SCAN", "program": "our DFT code", "energy_above_hull_meV_per_atom": 0, "magnetic_order": "none"}, "run_times": {"this_property": ["Our DFT code, r²SCAN single point with Bader charges (8 atoms, 588 k-points): 31 s on 4 vCPUs (AMD EPYC)."]}}